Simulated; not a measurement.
{"formula": "CdZnSeS", "space_group": "R3m", "property": "orbital make-up of the electronic states", "method": {"name": "r²SCAN, with Löwdin's projections of the states", "program": "our DFT code", "known_error": "In our tests on 61 crystals, our DFT code and VASP agreed within 0.05 eV on a centre and 1 point on a share nine times in ten, but another choice of orbitals often changes a share by 10 to 60% of itself, and typically moves a centre by 0.1 eV, or by 0.3 for an early metal's d and 0.7 for a metal's p."}, "notes": ["Our DFT code projects the states on free atoms' orbitals, made orthogonal by Löwdin's method, and our own script averages over energy, so counts and shares are approximate.", "A shell's centre is the mean energy of the middle 80% of its filled states, over all its element's atoms, and its marks are the means around their 10% and 90% points. Its count includes its share of the bonds, so a formally empty shell has one too.", "In our tests against measurement (in arXiv:1505.05245 and arXiv:2007.11150), r²SCAN put the d states of Zn and Cd 1.6 to 3.2 eV too high.", "Energies are from the valence-band top, and states are counted down to −17 eV. A shell may have gaps between its marks, so its centre is a mean and needn't be a level. Weight in a distant band can pull a mark far out, and the centre too.", "The shares of the highest filled and the lowest empty state are means over any states that are degenerate with them. Those within 0.3 eV can differ, since a flatter band nearby can outweigh that state.", "These states are calculated without spin–orbit coupling, which would split Se 4p.", "The remaining notes are on the crystal's structure and ground state.", "The gap in r²SCAN is typically 20 to 30% too narrow, by our tests."], "caution": "Some of these results are doubtful; see the notes after them.", "values": {"filled_shells": {"Cd 4d": {"electrons_per_atom": 10.0, "centre_eV": -8.08, "lower_mark_eV": -8.3, "upper_mark_eV": -7.6}, "Zn 3d": {"electrons_per_atom": 10.0, "centre_eV": -6.67, "lower_mark_eV": -6.9, "upper_mark_eV": -6.2}, "Se 4p": {"electrons_per_atom": 5.2, "centre_eV": -2.21, "lower_mark_eV": -5.2, "upper_mark_eV": -0.6}, "S 3p": {"electrons_per_atom": 5.2, "centre_eV": -2.95, "lower_mark_eV": -5.6, "upper_mark_eV": -1.4}}, "shares_within_0.3_eV_of_the_valence_band_top_percent": {"Se 4p": 86, "S 3p": 6, "Cd 4d": 5, "Zn 3d": 1, "the rest": 2}, "shares_within_0.3_eV_of_the_conduction_band_bottom_percent": {"S 3p": 5, "Se 4p": 4, "the rest": 91}, "shares_of_the_highest_filled_state_percent": {"Se 4p": 85, "S 3p": 8, "Cd 4d": 5, "Zn 3d": 1, "the rest": 1}, "shares_of_the_lowest_empty_state_percent": {"the rest": 99}}, "structure": {"cell": {"a": 4.045, "c": 20.293}, "sites": [["Cd", "3a", 0, 0, 0], ["Zn", "3a", 0, 0, 0.4908], ["Se", "3a", 0, 0, 0.6111], ["S", "3a", 0, 0, 0.1246]], "relaxed_in": "r²SCAN", "starting_structure": "a calculated one from the Alexandria database"}, "ground_state": {"method": "r²SCAN", "program": "our DFT code", "energy_above_hull_meV_per_atom": 86, "magnetic_order": "none"}, "notes_on_the_results": {"notes": ["The rest of the states lies in shells that aren't named, such as most elements' outer s, or in no orbital, as between the atoms. At the conduction-band bottom it is so large that the named shells are a poor description. Most metals' empty p shells aren't projected on, so their neighbours' counts and shares take in part of that weight."]}, "run_times": {"this_property": ["Our DFT code, r²SCAN single point with density of states (4 atoms, 7×7×7 k-mesh, 16×16×16 k-mesh for the density of states): 43 s on 4 vCPUs (AMD EPYC)."]}}